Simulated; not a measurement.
{"formula": "VFe6Si", "space_group": "P4/mmm", "property": "plasma frequency and Fermi velocity", "method": {"name": "r²SCAN", "program": "The DFT code and BoltzTraP2 26.3.1", "known_error": "In our tests on 28 metals, its plasma frequencies missed the measured ones by 13% in the median and were mostly too high, most of all in the magnets Fe and FeSn, at 1.7 and 2.6 times the measured."}, "notes": ["BoltzTraP2 interpolated the bands from 486 irreducible k-points. The sums over the Fermi surface are at 300 K, without spin–orbit coupling. The plasma frequency is Drude's, unscreened. All electrons are taken to have one mean free path λ, which isn't calculated. Correlations that make electrons heavier are left out.", "These are the figures of the magnetic order that is given, and can change much with that order.", "The remaining notes are on the crystal's structure and ground state.", "r²SCAN puts the magnetic metals Cr, Fe and Co too low in energy beside many of their compounds, so one that has been made can seem unstable, most of all where that element is among its competing phases.", "r²SCAN can give a metal moments that are too large, or that the real one lacks, and can choose the wrong order."], "values": {"plasma_frequency_eV": 3.98, "rms_fermi_velocity_1e5_m_per_s": 3.14, "resistivity_times_mean_free_path_1e-16_ohm_m2": 11.7, "lowest_plasma_frequency_eV": 3.53, "highest_plasma_frequency_eV": 4.19, "resistivity_times_mean_free_path_along_best_axis_1e-16_ohm_m2": 11.2, "resistivity_times_mean_free_path_along_worst_axis_1e-16_ohm_m2": 12.9, "spin_polarisation_of_current_percent": 40}, "structure": {"cell": {"a": 4.012, "c": 5.752}, "sites": [["V", "1a", 0, 0, 0], ["Fe", "1b", 0, 0, 0.5], ["Fe", "1c", 0.5, 0.5, 0], ["Fe", "4i", 0, 0.5, 0.2508], ["Si", "1d", 0.5, 0.5, 0.5]], "relaxed_in": "r²SCAN", "starting_structure": "a calculated one from the Open Quantum Materials Database"}, "ground_state": {"method": "r²SCAN", "program": "dft", "energy_above_hull_meV_per_atom": 39, "magnetic_order": "ferrimagnetic"}, "notes_on_the_results": {"notes": ["The plasma frequency is 4.19 eV in the ab plane and 3.53 along c, with a root mean square of 3.98.", "The resistivity times λ is 11.2 × 10⁻¹⁶ Ω m² in the ab plane and 12.9 along c, with a harmonic mean of 11.7.", "The mean plasma frequency is 3.33 eV for the majority spin and 2.19 eV for the minority spin, which add in squares. In these sums the two spins have 0.18 and 0.54 states per eV and atom, with root-mean-square velocities of 5.28 and 1.99 × 10⁵ m/s. With one relaxation time, the current's spin polarisation is 40%, in favour of the majority spin."]}, "run_times": {"this_property": ["r²SCAN single point with band energies, 5 runs (8 atoms, 864 k-points, spin-polarised): from 12 s (bands at 90 k-points) to 22 s (bands at 320 k-points) on 16 vCPUs (AMD EPYC), summing to 85 s.", "BoltzTraP2, band interpolation and Boltzmann transport, 3 runs (8 atoms, 15 bands): from 8 s (486 irreducible k-points) to 11 s (205 irreducible k-points) on 4 vCPUs (AMD EPYC), summing to 29 s.", "Together these used 25 vCPU-minutes."]}}